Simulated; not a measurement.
{"material": "amorphous Sb₅₀As₁₆Te₃₄", "family": "selector and phase-change alloys", "design": {"base": "Sb", "second": "Te", "second_percent": 34, "third": "As", "third_percent": 16, "fourth": null, "fourth_percent": 0}, "nominal_atomic_percent": {"As": 16.0, "Sb": 50.0, "Te": 34.0}, "method": "One cell of this glass, which learned potentials quenched from the melt and DFT then relaxed. One cell's values scatter about the glass's. The melts were cooled under a load, which was chosen to bring six trial glasses near their measured densities. So fast a quench leaves more disorder than a real glass has, and the composition may really crystallise or unmix. VASP then calculated the cells in r²SCAN+rVV10 at one k-point, without spin. A cell counts as relaxed if no force is over 0.15 eV/Å. A learned potential proposes how the ions follow a strain or a field, and directions in which it slides are pinned. That can leave one cell's modulus a fifth too high. The moduli are Voigt's averages, an upper bound. Neighbours are counted within 0.4 Å of the sum of their covalent radii but not across four-membered rings, and their means are over the atoms. The mean bond length averages each kind of bond's median. The formation energy is from the elements' crystals and molecules, whose runs had their own cutoff and k-meshes, with no correction. The electrons' responses are plain r²SCAN's. The spectrum is of independent electrons on a finer mesh, with the empty bands raised by HSE06's shift. Tauc's line is fitted where α is 100,000 to 400,000 per cm. The index is at 1550 nm, from that spectrum alone. The index leaves out the defects' absorption, below the Tauc gap or under 0.25 eV in r²SCAN. A nearly gapless cell's index can be a fifth from the others'.", "check_against_measurements": {"summary": "Against measurements on chalcogenide films and glasses, this method's mean error, and its root-mean-square error in a change, were: density 3% low and 4% (32 cases, and 1 with no value); Young's modulus 14% low and 20% (32 cases); index 7% high and 11% (18 cases); dielectric constant κ 4% high and 24% (8 cases, and 2 with no value); Tauc gap 22% low and 29% (27 cases). Over amorphous materials of all sorts, they were 1% high and 2% for 50 bond lengths, and 1% high and 13% for 53 coordination numbers. Between like materials the Tauc gap did no better than predicting no change. There were too few cases to judge dielectric constant κ. No formation energy or thermal conductivity was compared.", "properties": {"density": {"bar": "met", "least_change_taken_as_resolved": "10%"}, "Young's modulus": {"bar": "missed, with an error in a change of 20%, against a bar of 13% and 44% for predicting no change", "least_change_taken_as_resolved": "22%"}, "refractive index": {"bar": "missed, with an error in a change of 11%, against a bar of 3.5% and 22% for predicting no change", "least_change_taken_as_resolved": "13%"}, "mean bond length": {"bar": "missed, with an error in a change of 2.7% among films, against a bar of 2% and 22% for predicting no change", "least_change_taken_as_resolved": "4%"}, "mean coordination number": {"bar": "missed, with an error in a change of 13% (15% among films), against a bar of 10% and 69% for predicting no change", "least_change_taken_as_resolved": "17%"}}, "failed": {"Tauc gap, between like materials": "an error in a change of 29%, against a bar of 9% and 24% for predicting no change"}}, "atoms_in_the_cell": {"As": 16, "Sb": 50, "Te": 34}, "density_g_per_cm3": 5.974, "youngs_modulus_gpa": 27.779, "mean_coordination": 2.84, "mean_bond_length_angstrom": 2.834, "formation_energy_ev_per_atom": 0.053, "refractive_index": 5.736, "tauc_gap_ev": 0.416, "bulk_modulus_gpa": 20.503, "shear_modulus_gpa": 10.901, "hse06_gap_between_levels_at_gamma_ev": 0.56, "failures": ["It gave no response to a field. Its Born charges missed their sum rule by over 0.1 e an atom, as a stalled run's can, and it is left out."], "structure_from_the_learned_potential": {"cubic_cell_side_angstrom": 14.546, "positions_angstrom": {"As": [[5.135, 1.956, 12.812], [2.119, 8.43, 6.882], [9.211, 9.281, 0.128], [0.025, 2.004, 9.279], [11.12, 2.734, 13.613], [6.686, 0.03, 12.892], [4.775, 13.632, 0.769], [8.665, 11.66, 9.738], [1.661, 11.191, 1.447], [6.192, 11.017, 2.305], [12.787, 1.518, 12.329], [0.498, 2.486, 12.607], [7.511, 0.971, 8.841], [0.24, 2.669, 0.482], [13.576, 6.139, 13.178], [3.578, 1.104, 14.491]], "Sb": [[12.273, 4.568, 10.247], [4.976, 0.086, 8.757], [3.61, 10.229, 5.5], [8.787, 4.504, 7.677], [1.797, 4.638, 1.411], [6.646, 3.845, 13.962], [11.911, 11.935, 2.511], [0.021, 9.75, 7.944], [0.161, 10.358, 11.659], [5.799, 6.367, 8.33], [11.438, 4.672, 4.628], [2.153, 1.075, 3.241], [1.08, 6.559, 5.214], [9.946, 12.442, 11.916], [8.318, 12.177, 3.501], [5.593, 8.087, 5.299], [6.406, 0.382, 2.551], [10.708, 10.166, 8.945], [7.002, 8.879, 9.135], [3.698, 3.486, 6.788], [2.601, 0.407, 11.977], [3.321, 12.897, 2.928], [7.698, 11.651, 0.149], [9.114, 0.884, 5.16], [0.4, 7.164, 0.7], [10.861, 9.734, 12.629], [11.937, 1.738, 9.715], [13.329, 13.67, 7.02], [11.593, 14.151, 4.543], [6.996, 4.329, 3.905], [10.939, 7.077, 0.336], [10.249, 4.892, 12.244], [12.147, 1.258, 2.264], [12.717, 4.324, 0.44], [7.784, 3.796, 11.273], [10.819, 2.682, 6.658], [8.597, 0.98, 11.264], [3.807, 10.35, 14.52], [9.06, 13.593, 7.854], [7.22, 11.936, 6.211], [2.387, 0.914, 6.11], [9.561, 3.05, 3.043], [7.477, 7.775, 13.176], [3.029, 6.908, 8.94], [13.183, 13.366, 13.71], [3.97, 9.039, 10.571], [13.877, 10.149, 4.251], [14.357, 2.24, 6.542], [6.855, 8.485, 2.629], [0.953, 4.968, 11.714]], "Te": [[13.015, 8.057, 6.022], [8.849, 9.172, 6.995], [5.331, 13.902, 5.299], [12.978, 10.491, 14.492], [9.938, 9.908, 3.54], [4.056, 2.68, 9.524], [0.88, 14.122, 9.309], [12.51, 12.683, 10.697], [5.264, 6.168, 11.137], [1.82, 9.152, 3.198], [11.224, 6.112, 8.196], [12.736, 7.445, 2.536], [1.47, 12.674, 13.277], [6.455, 10.325, 12.469], [0.843, 12.283, 5.64], [5.021, 10.965, 8.009], [3.997, 5.959, 4.413], [4.594, 7.807, 1.035], [10.425, 13.749, 0.818], [4.941, 13.214, 11.241], [4.573, 2.581, 2.661], [14.018, 7.98, 10.069], [8.618, 6.179, 5.376], [2.114, 11.123, 9.651], [9.123, 7.631, 10.806], [6.558, 2.803, 6.224], [8.843, 5.593, 1.325], [8.122, 1.664, 0.431], [14.228, 13.869, 1.955], [3.172, 4.873, 13.505], [0.806, 4.814, 7.46], [11.462, 11.547, 6.522], [2.206, 8.62, 12.842], [13.864, 3.367, 3.713]]}}, "structure_relaxed_by_dft": {"cubic_cell_side_angstrom": 14.784, "positions_angstrom": {"As": [[5.211, 2.016, 13.084], [2.229, 8.582, 6.924], [9.511, 9.524, 0.061], [0.064, 2.128, 9.232], [11.411, 2.557, 13.73], [6.843, 0.139, 13.194], [4.853, 13.894, 0.743], [8.804, 11.764, 10.079], [1.665, 11.362, 1.446], [6.555, 11.364, 2.236], [13.212, 1.563, 12.349], [0.643, 2.511, 12.858], [7.432, 0.862, 8.964], [0.193, 2.668, 0.462], [13.844, 6.132, 13.376], [3.596, 1.086, 14.712]], "Sb": [[12.422, 4.67, 10.459], [4.862, 0.055, 8.917], [3.765, 10.385, 5.526], [8.868, 4.563, 7.969], [1.738, 4.616, 1.494], [6.749, 3.861, 14.284], [12.225, 12.069, 2.459], [0.092, 9.963, 7.962], [0.179, 10.567, 11.67], [5.899, 6.511, 8.616], [11.319, 4.75, 4.656], [2.235, 1.02, 3.303], [1.032, 6.767, 5.299], [10.227, 12.732, 12.125], [8.692, 12.413, 3.562], [5.83, 8.274, 5.297], [6.468, 0.375, 2.606], [10.83, 10.231, 9.202], [7.167, 9.035, 9.38], [3.844, 3.598, 6.92], [2.698, 0.424, 12.183], [3.368, 13.058, 2.869], [7.89, 11.824, 14.75], [9.397, 0.95, 5.542], [0.451, 7.132, 0.655], [11.163, 10.058, 12.843], [12.238, 1.872, 9.738], [13.581, 13.952, 6.985], [11.748, 14.248, 4.671], [6.968, 4.318, 4.107], [11.047, 7.164, 0.417], [10.409, 4.788, 12.513], [12.176, 1.228, 2.435], [12.881, 4.281, 0.337], [7.838, 3.885, 11.553], [11.033, 2.897, 6.914], [8.567, 1.093, 11.366], [3.797, 10.578, 14.671], [9.061, 13.68, 8.151], [7.323, 12.093, 6.334], [2.531, 1.027, 6.194], [9.539, 2.878, 3.32], [7.74, 7.974, 13.416], [3.064, 7.047, 8.992], [13.377, 13.74, 13.643], [4.017, 9.092, 10.771], [14.294, 10.399, 4.196], [14.668, 2.256, 6.524], [7.183, 8.777, 2.647], [1.052, 5.008, 11.997]], "Te": [[13.309, 8.282, 5.926], [9.009, 9.254, 7.227], [5.441, 13.984, 5.309], [13.29, 10.763, 14.627], [9.987, 9.976, 3.803], [4.062, 2.717, 9.634], [0.887, 14.431, 9.447], [12.772, 12.982, 10.821], [5.262, 6.371, 11.406], [1.977, 9.277, 3.11], [11.316, 6.184, 8.39], [13.031, 7.542, 2.423], [1.335, 13.023, 13.412], [6.451, 10.371, 12.661], [0.91, 12.426, 5.779], [5.232, 11.12, 8.072], [4.223, 6.198, 4.323], [4.578, 8.239, 1.26], [10.186, 13.641, 1.116], [4.964, 13.462, 11.393], [4.623, 2.536, 2.753], [14.195, 8.207, 10.101], [8.606, 6.149, 5.593], [2.119, 11.32, 9.678], [9.315, 7.681, 11.028], [6.636, 2.79, 6.462], [9.086, 5.904, 1.793], [8.263, 1.646, 0.363], [14.287, 14.082, 1.963], [3.186, 4.989, 13.884], [0.731, 4.914, 7.444], [11.775, 11.645, 6.833], [2.209, 8.829, 12.981], [13.708, 3.394, 3.609]]}}, "run_times": ["melt and quench on a learned NEP in LAMMPS, and an anneal on PET-MAD-S 1.6, 6 runs (100 atoms): 983 to 1,338 s each on 4 vCPUs (AMD EPYC).", "r²SCAN+rVV10 relaxation in VASP, 6 runs (100 atoms): 1,009 to 1,937 s each on 16 vCPUs (AMD EPYC).", "r²SCAN response to a field in VASP, 3 runs (100 atoms): 2,027 to 4,523 s each on 16 vCPUs (AMD EPYC, Intel Xeon).", "r²SCAN+rVV10 force constants in VASP, 2 runs (100 atoms): 580 to 851 s each on 16 vCPUs (AMD EPYC, Intel Xeon).", "r²SCAN+rVV10 elastic constants in VASP, 6 runs (100 atoms): 1,017 to 1,529 s each on 16 vCPUs (AMD EPYC, Intel Xeon).", "HSE06 levels in VASP, 4 runs (100 atoms): 158 to 398 s each on 16 vCPUs (AMD EPYC, Intel Xeon).", "r²SCAN optical spectrum in VASP, 4 runs (100 atoms): 643 to 720 s each on 16 vCPUs (AMD EPYC, Intel Xeon).", "r²SCAN response to a field in VASP, with no result: 98 s on 16 vCPUs (AMD EPYC)."]}